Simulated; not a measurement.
{"formula": "TlCuBr5", "space_group": "C2/c", "property": "effective masses", "method": {"name": "r²SCAN+rVV10 without spin–orbit coupling or phonons, as the bare bands' conductivity masses, averaged over each edge's carriers at 300 K", "program": "The DFT code and BoltzTraP2 26.3.1", "known_error": "We have no test on magnets, whose masses depend strongly on the functional."}, "notes": ["A carrier's mass is the harmonic mean over directions.", "The distance to the next band is the least at one k-point, among the states within 0.1 eV of the edge.", "Spin–orbit coupling on its heavy atoms can change the masses markedly.", "The moments are held in their order, which a real crystal may have lost at 300 K. Another order, even of nearly the same energy, can halve or double a heavy mass.", "Coordinates of k are in the reciprocal axes of the conventional cell.", "The remaining notes are on the crystal's structure and ground state.", "r²SCAN binds monovalent Cu in halides too weakly against divalent Cu and the metal, by 0.3 to 0.5 eV for each Cu atom in our tests against measurement. So it makes the real CuCl, CuBr and CuI unstable, and halides with less Cu too stable.", "r²SCAN+rVV10 can choose the wrong magnetic order, or give one to a crystal that really has none."], "caution": "Some of these results are doubtful; see the notes after them.", "structure": {"cell": {"a": 11.687, "b": 8.402, "c": 10.056, "beta": 114.84}, "sites": [["Tl", "4e", 0, 0.3615, 0.25], ["Cu", "4a", 0, 0, 0], ["Br", "4e", 0, 0.0269, 0.25], ["Br", "8f", 0.0219, 0.2737, 0.9877], ["Br", "8f", 0.2208, 0.4821, 0.3669]], "relaxed_in": "r²SCAN+rVV10", "starting_structure": "a calculated one from the Alexandria database"}, "values": {"electron_mass_mₑ": 0.47, "electron_masses_by_direction_mₑ": {"along c": 0.19, "along b": 1.2, "normal to the bc plane": 5.1}, "electron_density_of_states_mass_mₑ": 0.95, "effective_density_of_conduction_states_at_300_K_per_cm3": 2.3e+19, "conduction_bottom_at": "zone-boundary point k = (1, 0, −0.5)", "distance_to_the_next_conduction_band_of_its_spin_eV": 1.5, "hole_mass_mₑ": 0.77, "hole_masses_by_direction_mₑ": {"at 3° from c": 0.34, "along b": 1.4, "at 3° from the normal to the bc plane": 3.5}, "hole_density_of_states_mass_mₑ": 2.4, "effective_density_of_valence_states_at_300_K_per_cm3": 9.1e+19, "valence_top_at": "near k = (0.27, 0.45, −0.53)", "distance_to_the_next_valence_band_of_its_spin_eV": 0.11}, "ground_state": {"method": "r²SCAN+rVV10", "program": "dft", "energy_above_hull_meV_per_atom": 89, "magnetic_order": "antiferromagnetic"}, "notes_on_the_results": {"notes": ["The valence band comes within 0.02 eV of its top at a point near k = (0.23, 0.43, −0.54) too.", "HSE06 puts the valence top at zone-boundary point k = (0.5, 0.5, −0.5), so the holes' masses may differ from these.", "The gap of these bands, 0.22 eV, is well under HSE06's, 1.42, so a light band's mass is probably too light.", "The remaining notes are on the crystal's structure and ground state.", "The crystal's relaxation moved far from the starting structure.", "The crystal's strongest bonds, judged by their lengths, formed chains before its relaxation, and now form a three-dimensional network.", "In r²SCAN+rVV10, a gap as narrow as this crystal's is often half the real one, or less."]}, "run_times": {"this_property": ["r²SCAN+rVV10 single point with band energies, 6 runs (14 atoms, 98 k-points, spin-polarised): from 9 s (bands at 1 k-point) to 43 s (bands at 320 k-points) on 16 vCPUs (AMD EPYC), summing to 2.8 min.", "BoltzTraP2, band interpolation and Boltzmann transport (14 atoms, 12 bands, 583 irreducible k-points): 8 s on 4 vCPUs (AMD EPYC).", "Together these used 46 vCPU-minutes."]}}